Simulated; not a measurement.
{"formula": "LaYGaGe", "space_group": "Amm2", "property": "a calculation that gave no result", "of": {"calculation": "magnetocrystalline anisotropy", "settings": {"functional": "r2SCAN", "self-consistent": false}}, "method": {"name": "magnetocrystalline anisotropy, for the crystal as relaxed in r²SCAN", "program": "dft"}, "caution": "The crystal's structure or ground state is in some doubt; see the notes after the results.", "structure": {"cell": {"a": 4.087, "b": 4.447, "c": 11.207}, "sites": [["La", "2a", 0, 0, 0], ["Y", "2b", 0.5, 0, 0.2794], ["Ga", "2b", 0.5, 0, 0.5729], ["Ge", "2a", 0, 0, 0.7193]], "relaxed_in": "r²SCAN", "starting_structure": "a calculated one from the Alexandria database"}, "ground_state": {"method": "r²SCAN", "program": "dft", "energy_above_hull_meV_per_atom": 55, "magnetic_order": "ferromagnetic", "kind_of_order_is_decided_in_this_method": false}, "notes_on_the_results": {"notes": ["The anisotropy is not settled, since the spins' response to spin–orbit coupling could not be solved.", "The remaining notes are on the crystal's structure and ground state.", "The magnetic order is undecided, since a rougher run with opposed spins, which are slight within the atomic spheres, ended near or below parallel spins and wasn't followed up. DFT often gives a metal weak moments that the real one lacks, so this one's may not be real."]}, "run_times": {"this_calculation": ["r²SCAN single point with force-theorem magnetic anisotropy, stopped by an error (4 atoms, 540 k-points, spin-polarised): 41 s on 16 vCPUs (AMD EPYC)."]}}